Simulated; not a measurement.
{"formula": "LaCuSn", "space_group": "P6_3/mmc", "property": "Seebeck coefficient against doping and temperature", "of": {"carriers": "holes"}, "method": {"name": "Boltzmann equation at a constant relaxation time, on r²SCAN's bands with spin–orbit coupling", "program": "The DFT code and BoltzTraP2 26.3.1", "known_error": "In our tests on six undoped semimetals at 300 K, it had the wrong sign in four, and missed the measured coefficients by 9 to 177 μV/K. In later tests with the DFT code on ScAs and WSi₂, whose bands overlap by over 1 eV, it had the right signs, and missed their small coefficients by up to 7 μV/K. Our only test on a doped crystal whose bands overlap by over 0.1 eV in r²SCAN was Cu₃SbSe₄, which is really a semiconductor, and there it missed measured coefficients by up to 340 μV/K. Our checks add no k-points between the lines that a note describes, so a value can occasionally be off by several times what they show, above all where many bands cross near an edge, as in a supercell."}, "notes": ["Each mass is that of one parabolic band with as many holes and the same conductivity or Seebeck coefficient. Those are of the holes alone, and count the undoped crystal's own among them.", "The values without an axis are for grains of all orientations side by side.", "While one sign of carrier conducts, the coefficient depends on how the relaxation time changes with energy, and not on its length. The second set of values has scattering in proportion to the density of states, which in doped crystals missed measurements by more, nearly always falling short, and sometimes had the wrong sign. Among undoped semimetals it had the measured sign in CoSi, NbP, NbAs, TaAs and ScAs, but on r²SCAN's bands not in Fe₂VAl.", "Doping only moves the Fermi level in the static crystal's bands, which is crude at 10²¹ per cm³. Phonon drag and polarons are left out, and whether the crystal can be so doped or so heated isn't calculated."], "caution": "Some of these results are doubtful; see the notes after them.", "structure": {"cell": {"a": 4.559, "c": 8.394}, "sites": [["La", "2a", 0, 0, 0], ["Cu", "2c", "1/3", "2/3", 0.25], ["Sn", "2d", "1/3", "2/3", 0.75]], "relaxed_in": "r²SCAN", "starting_structure": "a calculated one from the Materials Project"}, "values": {"net_doping_per_cm3": [1e+18, 1e+19, 1e+20, 1e+21], "seebeck_coefficient_microvolt_per_K": {"300 K": [-12, -12, -12, 9], "600 K": [-21, -20, -19, 11], "900 K": [-23, -23, -21, 10]}, "seebeck_coefficient_with_scattering_by_density_of_states_microvolt_per_K": {"300 K": [12, 11, 10, 6], "600 K": [27, 26, 24, 5], "900 K": [32, 31, 29, 4]}, "seebeck_coefficient_by_axis_microvolt_per_K": {"a": {"300 K": [-15, -15, -16, 7], "600 K": [-24, -24, -23, 7], "900 K": [-25, -25, -23, 6]}, "c": {"300 K": [10, 10, 10, null], "600 K": [4, 4, 8, 28], "900 K": [-15, -14, -8, 30]}}, "conductivity_over_relaxation_time_1e18_per_ohm_m_s": {"300 K": [78, 78, 76, 67], "600 K": [77, 77, 76, 71], "900 K": [78, 78, 77, 75]}, "conductivity_over_relaxation_time_by_axis_1e18_per_ohm_m_s": {"a": {"300 K": [100, 100, 100, 81], "600 K": [100, 100, 99, 86], "900 K": [100, 100, 99, 93]}, "c": {"300 K": [27, 27, 28, 39], "600 K": [29, 29, 30, 39], "900 K": [34, 34, 35, 40]}}, "undoped_seebeck_coefficient_microvolt_per_K": {"300 K": -12, "600 K": -21, "900 K": -23}, "undoped_seebeck_coefficient_with_scattering_by_density_of_states_microvolt_per_K": {"300 K": 12, "600 K": 27, "900 K": 32}, "undoped_seebeck_coefficient_by_axis_microvolt_per_K": {"a": {"300 K": -15, "600 K": -24, "900 K": -25}, "c": {"300 K": 10, "600 K": 4, "900 K": -15}}, "undoped_conductivity_over_relaxation_time_1e18_per_ohm_m_s": {"300 K": 78, "600 K": 77, "900 K": 78}, "undoped_conductivity_over_relaxation_time_by_axis_1e18_per_ohm_m_s": {"a": {"300 K": 100, "600 K": 100, "900 K": 100}, "c": {"300 K": 27, "600 K": 29, "900 K": 34}}, "undoped_carriers_of_each_sign_per_cm3": {"300 K": 4.5e+20, "600 K": 5.1e+20, "900 K": 6.3e+20}, "fermi_level_below_the_valence_band_top_eV": {"300 K": [0.62, 0.62, 0.63, 0.81], "600 K": [0.63, 0.64, 0.65, 0.81], "900 K": [0.66, 0.67, 0.68, 0.81]}, "conductivity_mass_in_electron_masses": {"300 K": [0.32, 0.32, 0.33, 0.44], "600 K": [0.34, 0.34, 0.35, 0.45], "900 K": [0.38, 0.38, 0.39, 0.49]}, "seebeck_mass_in_electron_masses": {"300 K": [0.42, 0.42, 0.43, 0.53], "600 K": [0.45, 0.45, 0.46, 0.54], "900 K": [0.49, 0.49, 0.49, 0.56]}, "highest_power_factor_over_relaxation_time_1e10_W_per_m_K2_s": {"300 K": null, "600 K": null, "900 K": 0.82}, "doping_at_that_power_factor_per_cm3": {"300 K": null, "600 K": null, "900 K": 1e+21}, "seebeck_coefficient_at_that_power_factor_microvolt_per_K": {"300 K": null, "600 K": null, "900 K": 10}, "overlap_of_these_bands_eV": 0.8}, "ground_state": {"method": "r²SCAN", "program": "dft", "energy_above_hull_meV_per_atom": 0, "magnetic_order": "none"}, "notes_on_the_results": {"notes": ["The undoped crystal's own electrons and holes change the coefficient by 10 μV/K or more up to 10²⁰ per cm³ at 300 K, up to 10²¹ at 600 K and up to 10²¹ at 900 K, and the second set's often at heavier doping and lower temperature too. Those values, of which some even have their sign reversed, hang on the overlap, and on giving electrons and holes the same relaxation time. r²SCAN can close a real gap. HSE06 gives these bands no gap.", "The bands have an overlap of 0.80 eV, against an overlap of 0.83 eV without spin–orbit coupling. A narrow gap or an overlap can change much with the method, and these results with it. r²SCAN puts empty f bands too low and filled ones too high, so these results would be unreliable if the narrow f bands of La lay near a band edge, which this calculation doesn't tell.", "Within 0.3 eV of their top, the valence bands have maxima at Γ (one valley) and at a point near k = (0, 0, 0.15) (2 valleys, 0.25 eV lower). Here k is in the reciprocal axes of the conventional cell. Valleys with a barrier of under 15 meV between them count as one. Where two bands cross, the interpolation can make the crossing look like a valley.", "The sums count the calculated bands' states within 1.2 eV of the band edges, with BoltzTraP2's limit on the Fermi function's argument (fd._FD_XMAX) set to 60. For the second set, our script finds the mean squared velocity at each energy in bins of 0.005 meV, on up to eight randomly shifted k-meshes.", "BoltzTraP2 interpolated the bands from 2,802 k-points that symmetry leaves distinct, and misses further points in and around the overlap by about 1 meV. The crystal's lattice planes lie up to 8.4 Å apart, so each k-point near a band edge was put on a line of 20 across the zone, at right angles to those planes. As a check, the sums were repeated with lines of half as many, and with a Fourier series that is smoother from one line to the next, and on a coarser mesh of the interpolated bands, each time with other random shifts. That changes the given tables of Seebeck coefficients and conductivities by 5% or less, with a coefficient's size taken as at least 86 μV/K and at most 500. Any that it changes by over 5%, or doesn't give, is null, as is an axis's coefficient wherever its conductivity is. So is any mass or power factor that rests on one, or itself changes by over 10%, or whose best doping isn't settled.", "If the real crystal has a gap, even HSE06 may leave it too narrow or closed, since the structure was relaxed without one, which can move the bonds that set it.", "The undoped values hang on the overlap, and the coefficient above all on the assumption that electrons and holes have the same relaxation time. At 300, 600 and 900 K the two sets disagree even in its sign, so the bands alone don't settle it.", "The highest power factor is sought among the dopings of 10¹⁷ to 10²¹ per cm³ that give the coefficient the carriers' own sign, and leave the Fermi level within 0.5 eV of the overlap. At 900 K it is still rising at one of those limits. At 900 K its coefficient is under 100 μV/K in size, so the carriers' own conduction of heat would leave a poor thermoelectric.", "The remaining notes are on the crystal's structure and ground state.", "Learned potentials relaxed some other structures of this formula and put them higher, and DFT didn't calculate them, so one may still be lower."]}, "run_times": {"this_property": ["r²SCAN+SOC single point with band energies, 4 runs (6 atoms, 405 k-points): from 11 s (bands at 30 k-points) to 31 s (bands at 248 k-points) on 16 vCPUs (AMD EPYC), summing to 93 s.", "r²SCAN+SOC single point with band energies, 9 runs (6 atoms, 405 k-points): from 1.8 min (bands at 237 k-points) to 3.8 min (bands at 238 k-points) on 4 vCPUs (Intel Xeon), summing to 21 min.", "BoltzTraP2, band interpolation and Boltzmann transport, 4 runs (6 atoms, 13 bands): from 94 s to 5.6 min (both of those: 2,802 irreducible k-points) on 4 vCPUs (AMD EPYC), summing to 15 min.", "BoltzTraP2, band interpolation and search for valleys (6 atoms, 13 bands, 673 irreducible k-points): 34 s on 4 vCPUs (Intel Xeon).", "Together these used 2.8 vCPU-hours."]}}